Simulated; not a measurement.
{"formula": "LaCo2B2C", "space_group": "I4/mmm", "property": "electric field gradients and quadrupole couplings", "method": {"name": "r²SCAN", "program": "dft", "known_error": "In our tests on 74 crystals, none a known magnet or with a U, 83 quadrupole couplings lay typically 10% from the measured ones, but small ones can be far off, and in four salts with nearly degenerate d orbitals Fe's Mössbauer splittings were mostly 1.6 to 3 times too large."}, "notes": ["The gradients are for atoms at rest. Vzz is the tensor's principal value of largest size. A coupling is the size of eQVzz/h, for the isotope's tabulated quadrupole moment Q (Stone, IAEA, INDC(NDS)-0833, 2021).", "The gradients are those of the magnetic state, whose order, uneven filling of the orbitals or slight distortion can give a site a gradient or an asymmetry that the structure's symmetry forbids. Where it makes a site's atoms differ, the largest is given. An NQR line leaves out the hyperfine field of that order, which would split it.", "The remaining notes are on the crystal's structure and ground state.", "r²SCAN puts the magnetic metals Cr, Fe and Co too low in energy beside many of their compounds, so one that has been made can seem unstable, most of all where that element is among its competing phases.", "r²SCAN can give a metal moments that are too large, or that the real one lacks, and can choose the wrong order."], "caution": "Some of these results are doubtful; see the notes after them.", "values": {"sites": {"La": {"Vzz_1e21_V_per_m2": 11.9, "asymmetry": 0.0, "isotope": "139La", "quadrupole_coupling_size_MHz": 59.1, "highest_NQR_line_MHz": 12.7}, "Co": {"Vzz_1e21_V_per_m2": 4.86, "asymmetry": 0.0, "isotope": "59Co", "quadrupole_coupling_size_MHz": 49.3, "highest_NQR_line_MHz": 10.6}, "B": {"Vzz_1e21_V_per_m2": -1.1, "asymmetry": 0.0, "Vzz_axis": "along c (towards a neighbouring C)", "isotope": "11B", "quadrupole_coupling_size_MHz": 1.08, "highest_NQR_line_MHz": 0.538}, "C": {"Vzz_1e21_V_per_m2": -1.78, "asymmetry": 0.0}}}, "structure": {"cell": {"a": 3.698, "c": 10.302}, "sites": [["La", "2a", 0, 0, 0], ["Co", "4d", 0, 0.5, 0.25], ["B", "4e", 0, 0, 0.354], ["C", "2b", 0, 0, 0.5]], "relaxed_in": "r²SCAN", "starting_structure": "a calculated one from the Alexandria database"}, "ground_state": {"method": "r²SCAN", "program": "dft", "energy_above_hull_meV_per_atom": 111, "magnetic_order": "antiferromagnetic"}, "notes_on_the_results": {"notes": ["By Löwdin's projections, B's p orbital along the axis of Vzz holds 0.95 electrons, and the two across it 0.87 each on average. These counts move charge from anions to cations, so they compare only between sites with like neighbours, and to about 0.03 electron. In our tests an imbalance of under 0.2 electron followed the gradient poorly.", "At La, Co and C, a coarser mesh of k-points may change the gradient by up to a quarter, or by 0.04 × 10²¹ V/m² where it is small."]}, "run_times": {"this_property": ["r²SCAN single point with electric field gradients, 2 runs (12 atoms, spin-polarised): 25 s (1,296 k-points) and 41 s (600 k-points) on 16 vCPUs.", "r²SCAN single point (12 atoms, 600 k-points, spin-polarised): 24 s on 16 vCPUs (Intel Xeon).", "Together these used 24 vCPU-minutes."]}}